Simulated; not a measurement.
{"formula": "Yb2Te4O11", "space_group": "C2/c", "property": "band gap and magnetic moments under pressure", "method": {"name": "r²SCAN, from cells of slightly less and more volume with the shape and atoms relaxed, at 0 K", "program": "dft", "known_error": "In our tests of r²SCAN on nine mostly stiff crystals without moments, the gap's dE/d ln V was on average 1.0 eV from the measured one and its dE/dP 7 meV per GPa, though a soft crystal's error per GPa can be many times that, and those tests say nothing of a magnet's slopes."}, "notes": ["The slopes leave out spin–orbit coupling, which can change them.", "The remaining notes are on the crystal's structure and ground state.", "r²SCAN binds trivalent Yb too weakly, by about 0.6 eV for each Yb atom beyond its usual error, and divalent YbCl₂ by 0.4, in our tests against measurement. It also puts Yb's filled 4f levels too high, which narrows the gap of a compound of divalent Yb or closes it.", "Beside the open 4f shell of trivalent Ce, Eu or Yb, the gap in r²SCAN usually opens at the 4f levels, and was 4 to 8 times too narrow in our tests on five oxides.", "r²SCAN can choose the wrong magnetic order, or give one to a crystal that really has none."], "caution": "The crystal's structure or ground state is in some doubt; see the notes after the results.", "structure": {"cell": {"a": 12.311, "b": 5.088, "c": 16.045, "beta": 105.78}, "sites": [["Yb", "8f", 0.1193, 0.2483, 0.0364], ["Te", "8f", 0.1213, 0.2191, 0.6977], ["Te", "8f", 0.1285, 0.2202, 0.3753], ["O", "4e", 0, 0.6491, 0.25], ["O", "8f", 0.0226, 0.0781, 0.5944], ["O", "8f", 0.0695, 0.3958, 0.4556], ["O", "8f", 0.1478, 0.4434, 0.1661], ["O", "8f", 0.2086, 0.0447, 0.9485], ["O", "8f", 0.2455, 0.0614, 0.6255]], "relaxed_in": "r²SCAN", "starting_structure": "a measured one from the Crystallography Open Database"}, "values": {"gap_slope_with_pressure_meV_per_GPa": 25.6, "gap_slope_with_log_volume_eV": -1.48, "least_direct_gap_slope_with_log_volume_eV": -1.44, "log_moment_slope_with_log_volume": 0.03, "hydrostatic_bulk_modulus_GPa": 57.7}, "ground_state": {"method": "r²SCAN", "program": "dft", "energy_above_hull_meV_per_atom": 0, "band_gap_eV": 0.59, "band_gap_with_spin_orbit_eV": 0.61, "magnetic_order": "ferromagnetic", "kind_of_order_is_decided_in_this_method": false}, "notes_on_the_results": {"notes": ["With 2% less and more volume (steps of 0.02 in ln V), and the shape and atoms relaxed, in the same magnetic order, the pressure changes by +1.26 and −1.04 GPa, which is a bulk modulus of 57.7 GPa. Each 1% of volume changes a by 0.20%, b by 0.19% and c by 0.48%, and the angles too.", "The r²SCAN gap changes by +31 meV when squeezed and by −28 meV when stretched, so dE/d ln V is −1.48 eV and dE/dP is 25.6 meV per GPa.", "The least direct gap changes by +32 meV when squeezed and by −26 meV when stretched, so its dE/d ln V is −1.44 eV and its dE/dP is 25.0 meV per GPa.", "The integral of the spin density's size, which is 0.12 μB per atom, changes by −0.05% when squeezed and by +0.07% when stretched, so d ln m/d ln V is 0.03. The net moment doesn't change.", "The remaining notes are on the crystal's structure and ground state.", "The magnetic order is undecided, since the lowest states are too close to rank with confidence.", "The ground state's band edges weren't searched for again with spin–orbit coupling, so its gap with that may be too wide."]}, "run_times": {"this_property": ["r²SCAN relaxation in a fixed cell, with its SCF unconverged, 5 runs (34 atoms, 108 k-points, spin-polarised): 11 to 21 min each on 16 vCPUs (Intel Xeon), summing to 76 min.", "r²SCAN relaxation in a fixed cell, 7 runs (34 atoms, 108 k-points, spin-polarised): from 16 min (3 steps) to 64 min (9 steps) on 32 vCPUs (Intel Xeon), summing to 5.5 h.", "r²SCAN single point with band energies, 3 runs (34 atoms, 108 k-points, bands at 28 k-points, spin-polarised): 92 s to 2.5 min each on 16 vCPUs (Intel Xeon), summing to 6.0 min.", "Together these used 196 vCPU-hours."]}}